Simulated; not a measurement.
{"series": "Guests put into the same voids of amorphous Ti₃₅Si₂₂N₄₃", "what_changes": "the guest", "about": "These values are gathered from the members' own records, and the series may have further members that aren't given here. A pair of members is compared in the methods that have both. The methods disagree on it if two put it in opposite orders, each by more than any stated margin, and it's otherwise too close to tell if one is within that margin. Signs are counted likewise. A percentage is null where the mean size is within the margin. Agreement between methods doesn't show that they're right.", "quantities": [{"quantity": "the mean solution energy of an extra atom that was put into a void, against its element, in eV", "methods_and_checks": ["Plane-wave PAW DFT, on paths that a learned potential proposed, in cells of 100 to 120 atoms that learned potentials quenched. The other methods are single points on them, and PBEsol's and RPBE's are scaled to their own volumes. This missed its check. It rests on three loose measurements of Cu's activation energy, with a mark of 25% on average. The last probably includes the energy of solution, and our mean top over the element is 58% under it. We found no value that we could use for amorphous Ta–N, Ta–Si–N, Ti–Si–N, W–N or a carbide. In 32 scored cases in metallic glasses the same barrier was on average 53% off, and too low in all. So these single hops' barriers and rates shouldn't be taken for those of long-range diffusion. No solution energy was checked. Sites differ, so in nitrides and carbides a case's mean solution energy has a standard error of about 0.24 eV (34% of its typical size), and its mean barrier one of 0.23 eV (18%). In other hosts those are 0.16 eV (26%) and 0.18 eV (16%)."]}, {"quantity": "the mean barrier of the lowest single hop that was found from where it came to rest, in eV", "methods_and_checks": ["Plane-wave PAW DFT, on paths that a learned potential proposed, in cells of 100 to 120 atoms that learned potentials quenched. The other methods are single points on them, and PBEsol's and RPBE's are scaled to their own volumes. This missed its check. It rests on three loose measurements of Cu's activation energy, with a mark of 25% on average. The last probably includes the energy of solution, and our mean top over the element is 58% under it. We found no value that we could use for amorphous Ta–N, Ta–Si–N, Ti–Si–N, W–N or a carbide. In 32 scored cases in metallic glasses the same barrier was on average 53% off, and too low in all. So these single hops' barriers and rates shouldn't be taken for those of long-range diffusion. No solution energy was checked. Sites differ, so in nitrides and carbides a case's mean solution energy has a standard error of about 0.24 eV (34% of its typical size), and its mean barrier one of 0.23 eV (18%). In other hosts those are 0.16 eV (26%) and 0.18 eV (16%)."]}, {"quantity": "the mean energy at that hop's top, against the guest's element, in eV", "methods_and_checks": ["Plane-wave PAW DFT, on paths that a learned potential proposed, in cells of 100 to 120 atoms that learned potentials quenched. The other methods are single points on them, and PBEsol's and RPBE's are scaled to their own volumes. This missed its check. It rests on three loose measurements of Cu's activation energy, with a mark of 25% on average. The last probably includes the energy of solution, and our mean top over the element is 58% under it. We found no value that we could use for amorphous Ta–N, Ta–Si–N, Ti–Si–N, W–N or a carbide. In 32 scored cases in metallic glasses the same barrier was on average 53% off, and too low in all. So these single hops' barriers and rates shouldn't be taken for those of long-range diffusion. No solution energy was checked. Sites differ, so in nitrides and carbides a case's mean solution energy has a standard error of about 0.24 eV (34% of its typical size), and its mean barrier one of 0.23 eV (18%). In other hosts those are 0.16 eV (26%) and 0.18 eV (16%)."]}]}